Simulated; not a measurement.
{"formula": "Bi6ZnO7(PO4)2", "space_group": "C2", "property": "self-trapping of a carrier as a small polaron", "of": {"carrier": "electron"}, "method": {"name": "r²SCAN supercell at one k-point, searched from several distortions in PBEsol, with the carrier's self-interaction avoided by taking its energy from an orbital of the distorted, neutral cell and its forces from a run with a twentieth of it, and corrected for the cell's size", "program": "VASP 6.6.1, with our DFT code for the permittivities, and pydefect 0.10.1 for the correction", "known_error": "In 34 cases in oxides and halides, of which only three were free holes, it agreed with measurement on whether a carrier traps itself."}, "notes": ["The values leave out spin–orbit coupling.", "The remaining notes are on the crystal's structure and ground state.", "With spin–orbit coupling a gap in r²SCAN is usually too narrow, so it needn't be nearer the real one than the gap without."], "caution": "The crystal's structure or ground state is in some doubt; see the notes after the results.", "values": {"trapping_energy_eV": 0.0}, "structure": {"cell": {"a": 15.232, "b": 5.456, "c": 17.123, "beta": 104.6}, "sites": [["Bi", "4c", 0.0219, 0, 0.4039], ["Bi", "4c", 0.0278, 0.543, 0.7444], ["Bi", "4c", 0.0709, 1.0072, 0.924], ["Bi", "4c", 0.0958, 0.5032, 0.0881], ["Bi", "4c", 0.1429, 0.0201, 0.244], ["Bi", "4c", 0.2083, 0.4855, 0.3904], ["Zn", "4c", 0.1893, 0.9761, 0.77], ["P", "4c", 0.1389, 0.4371, 0.5754], ["P", "4c", 0.2163, 0.4667, 0.8979], ["O", "2a", 0, 0.26, 0], ["O", "2a", 0, 0.7502, 0], ["O", "4c", 0.0229, 0.7373, 0.1612], ["O", "4c", 0.0327, 0.2333, 0.1595], ["O", "4c", 0.0516, 0.3837, 0.6044], ["O", "4c", 0.0688, 0.911, 0.7099], ["O", "4c", 0.0924, 0.7201, 0.3375], ["O", "4c", 0.0944, 0.2102, 0.3365], ["O", "4c", 0.1409, 0.2719, 0.5026], ["O", "4c", 0.1438, 0.7087, 0.5553], ["O", "4c", 0.1754, 0.6945, 0.8462], ["O", "4c", 0.176, 0.4502, 0.9706], ["O", "4c", 0.1808, 0.2386, 0.8438], ["O", "4c", 0.1795, -0.0239, 0.0835], ["O", "4c", 0.2063, 0.4034, 0.2646], ["O", "4c", 0.2222, 0.3598, 0.6449]], "relaxed_in": "r²SCAN", "starting_structure": "a calculated one from the Materials Project"}, "ground_state": {"method": "r²SCAN", "program": "our DFT code", "energy_above_hull_meV_per_atom": 0, "magnetic_order": "none"}, "notes_on_the_results": {"notes": ["The supercell has 144 atoms, and its images lie 11.2 Å apart. In that cell, at one mean-value k-point, away from Γ, VASP relaxed five starting distortions with PBEsol, in which none bound the electron, and then the likeliest of them with r²SCAN. In r²SCAN, at that k-point, the undistorted cell's lowest empty orbital is 73% on Bi and 24% on O, counting only what lies within spheres about the atoms, which would miss much of it if it is s-like. The electron's level is the energy of the lowest empty orbital of the distorted, neutral cell.", "A localised electron is only metastable, and costs 0.20 eV more than a free one at the conduction-band bottom. So the trapping energy is given as 0. Its level lies 1.18 eV below that edge, and the distortion costs 1.38 eV.", "64% of its orbital is on one Bi, with 6% on one O nearby. The Bi's 4 bonds to O, of 2.23 to 2.36 Å, change by between −0.01 and +0.66 Å. The Bi moves 0.43 Å relative to those neighbours.", "These energies already include pydefect's correction for the cell's small size, mostly for the ions' polarisation beyond it. It lowers the electron's energy by 0.27 eV and deepens its level by 0.53 eV, but those parts depend on the supercell, and only the totals belong to the crystal. The correction uses a high-frequency permittivity of 4.3 to 4.7 by axis, and a static permittivity of 20 to 38 by axis.", "A starting distortion around a single atom was calculated for Bi, and for no other element. A lower state may have been missed, since the starting structures covered three of the six sites of Bi.", "The remaining notes are on the crystal's structure and ground state.", "The ground state's band edges weren't searched for again with spin–orbit coupling, so its gap with that may be too wide.", "Without spin–orbit coupling, a wide gap in r²SCAN of an oxide of Bi is typically within about 10% of the measured edge of absorption."]}, "run_times": {"this_property": ["Our DFT code, r²SCAN single point, 2 runs (48 atoms): 20 s (25 k-points) and 49 s (80 k-points) on 16 vCPUs (AMD EPYC).", "Our DFT code, r²SCAN DFPT Γ-point phonons, permittivity and Born charges with their ground state (48 atoms, 25 k-points, further k-points of its own for the field's response): 9.5 min on 16 vCPUs (AMD EPYC).", "pydefect, finite-size charge corrections: 13 s on 4 vCPUs (AMD EPYC)."]}}